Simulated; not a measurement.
{"what": "Modifying a surface, as before an etch: O replaced by 2 Cl, on bare amorphous Al₂O₃", "coverage": "1 exchange in the cell, which is 0.9 per nm²", "series": "The coverage changes, through 1, 3, 6 and 8 in the cell.", "method": "Plane-wave PAW DFT in our DFT code, with a smooth cutoff centred on 570 eV, a Γ-centred 2×2 mesh, a dipole correction, and Gaussian smearing of 0.02 eV, extrapolated to zero. Slabs and gases were relaxed in r²SCAN+rVV10. RPBE, rev-vdW-DF2 and HSE06 are single points on the r²SCAN+rVV10 structures and lattice, and of those only rev-vdW-DF2 has dispersion. The cell keeps the untreated lattice, so a modified layer can be strained. Energies have no zero-point, thermal or spin–orbit terms, and none is a barrier. Each slab's energy had a search for lower electronic states, spin-polarised ones included (a lighter one in HSE06). Each gas is the lowest of a few shapes, in each functional's own lowest spin, which needn't be the measured ground state.", "starting_surface": "Al₃₆H₆O₅₇, over 110.9 Å². The slab was cut from a glass that the learned potential PET-MAD-S 1.6 quenched from the melt, and that r²SCAN+rVV10 relaxed to zero stress. Its lower part is held, and carries three split water molecules. That potential placed the water, and annealed the slab, and r²SCAN+rVV10 then chose among several forms. This is one patch of 1.1 nm² of one glass, whose sites differ from each other and from other patches'.", "search": "Basin hopping with short anneals, on the learned potentials PET-MAD-XS and PET-MAD-S (1.6), which have no spin, tried 5,128 structures, with the added atoms on the surface, in its bonds and beneath it. The lowest structures with other added elements were also tried here, first on a learned potential. The surface's own atoms could move, but none was added or lost beyond the exchange, which fixes only the net composition. A structure didn't count if a molecule had come off, if two like added atoms had bonded, if one lay among the held atoms, or if it stood over 6 Å above the starting top. DFT calculated 7 of them and relaxed 2, with PET-MAD-S choosing the optimiser's steps. The lowest in this cell needn't be the real surface's form, nor one that it can reach.", "known_errors": "This surface's values haven't been checked against measurements. On elemental metals, r²SCAN+rVV10 overbound 14 measured adatoms by a mean 12% of their bonds (0.41 eV), and RPBE erred by 5%. Against nine measured enthalpies of reactions among main-group gases, the bare electronic energies were off by a mean 2% (0.16 eV) in r²SCAN+rVV10, 8% in RPBE, 5% in rev-vdW-DF2 and 2% in HSE06. Against four of tungsten's fluorides, which also lack spin–orbit coupling, r²SCAN+rVV10 overbound by a mean 7% (0.9 eV). Removal energies haven't been checked against measurements, and aren't etch rates. They can jump by several eV between coverages, with how well the hole heals. Of about 1,600 whose remaining atoms another calculation also reached, a fifth were over 10% lower with the rest in its lowest known form. RPBE's removal energies can be far below the others'. In one test each on Si, TiN and HfO₂, relaxing the slabs in RPBE at its own volume raised them by 1, 5 and 19% (up to 0.65 eV), which closed under a fifth of that difference. A second search, twice as hard and from another seed, ended over 0.05 eV a cell above or below the first in 3 of 78 plain overlayers, and in 33 of 76 rebuilt layers. Those 33 differed by a median 3% of the mean reaction energy (0.04 eV), and four by over 10%. On the same structures and one k-point, VASP differed from our DFT code by a mean 0.7% in both 173 reaction energies (0.01 eV) and 100 removal energies (0.03 eV). Lower structures can still have been missed. A rebuilt layer's shift of levels depends on the structure that its search ended in, which all the methods share. In 76 such layers a second search moved it by a mean 22% (0.24 eV) in r²SCAN+rVV10, and by up to 2 eV, with a change of sign. It moved 78 plain overlayers' shifts by a mean 4%, and seven of those by 0.05 to 0.5 eV.", "lowest_structure_in_r²SCAN+rVV10": "Back bonds broken in the cell, besides those of the atoms that were exchanged: 1. Added atoms that lie beneath a neighbour: 0. New bonds among the surface's own atoms: 2 Al–O.", "reaction_energies_eV (negative is downhill)": [{"reaction": "O(surface) + 2 HCl(g) → 2 Cl(surface) + H₂O(g)", "mean_from_the_starting_surface": {"r²SCAN+rVV10": -2.23, "RPBE": -1.72, "rev-vdW-DF2": -2.08, "HSE06": -1.96}, "methods_on_its_sign": "they agree"}, {"reaction": "O(surface) + Cl₂(g) → 2 Cl(surface) + 1/2 O₂(g)", "mean_from_the_starting_surface": {"r²SCAN+rVV10": -1.66, "RPBE": -1.17, "rev-vdW-DF2": -1.37, "HSE06": -1.31}, "methods_on_its_sign": "they agree"}], "the_modified_layer": {"about": "All in r²SCAN+rVV10, as means over each group. For the surface's own atoms, two numbers are the values before and after the modification. Bonds are judged by distance. A back bond joins two of the starting surface's atoms, other than H and terminal groups, and counts as broken once it's 25% longer or another atom has gone into it. ICOHP (more negative for a stronger covalent bond, and not a bond energy) and the bond order ICOBI come from our DFT code's own, still provisional projection, and compare only between bonds of the same elements. Bader's charges are left out where their basins are in doubt. Löwdin's depend on the projection, and show only trends.", "added_atoms": [{"atoms": "1 Cl, bonded to 2 Al", "height_over_those_Å": 1.61, "Bader_charge_e": -0.83, "Löwdin_charge_e": -0.16, "Cl–Al": {"length_Å": 2.3, "ICOHP_eV": -4.79, "ICOBI": 0.54}}, {"atoms": "1 Cl, bonded to 1 Al", "height_over_those_Å": 1.94, "Bader_charge_e": -0.84, "Löwdin_charge_e": -0.32, "Cl–Al": {"length_Å": 2.094, "ICOHP_eV": -7.73, "ICOBI": 0.93}}], "lowest_and_highest_added_atom_over_the_starting_top_Å": [0.33, 1.66], "mean_distance_to_the_nearest_like_added_atom_Å": {"Cl": 4.86}, "the_surface's_atoms": [{"atoms": "3 Al, bonded to 1 Cl of the added atoms", "rise_Å": -0.06, "Bader_charge_e": [2.57, 2.57], "change_of_Löwdin_charge_e": -0.13, "back_bonds_an_atom": {"before": 4.0, "kept": 3.0, "broken": 0.3, "lost_in_the_exchange": 0.7, "new": {"O": 0.7}}, "kept_back_bonds": {"to": "O", "length_Å": [1.79, 1.795], "ICOHP_eV": [-5.87, -5.65], "ICOBI": [0.55, 0.519]}}], "broken_back_bonds_in_the_cell": 1}, "levels_eV": {"about": "The edges are the highest filled and lowest empty levels on the mesh, from the vacuum over the top face. The whole slab's are often states of its untreated back, so the upper half's take only levels with a third or more of their weight above about the starting slab's middle, and can jump by 1 eV or more as a level crosses that share. They are a thin slab's, which may be surface states, and aren't the bulk's ionisation energy or electron affinity.", "edges": {"r²SCAN+rVV10": {"before": {"whole_slab": [-7.21, -2.87], "upper_half": [-7.21, -2.87]}, "after": {"whole_slab": [-7.89, -3.45], "upper_half": [-7.89, -3.45]}}, "HSE06": {"before": {"whole_slab": [-8.04, -2.64], "upper_half": [-8.04, -2.64]}, "after": {"whole_slab": [-8.57, -3.25], "upper_half": [-8.57, -3.25]}}}, "rise_of_the_vacuum_level_over_the_held_atoms'_potential": {"r²SCAN+rVV10": 0.66, "RPBE": 0.66, "rev-vdW-DF2": 0.62, "HSE06": 0.68}}, "other_structures": {"others_that_r²SCAN+rVV10_relaxed_to_within_0.01_to_0.2_eV_a_cell": 0, "some_with_other_sites_or_bonds (which needn't be the next lowest)": [{"r²SCAN+rVV10_energy_above_this_one_eV_a_cell": 0.22, "added_atoms": "1 Cl bonded to 1 Al; 1 Cl bonded to 2 Al. Broken bonds of the surface's own: 0."}]}, "structure": {"about": "Relaxed in r²SCAN+rVV10, in Cartesian Å, and without its 57 deepest atoms.", "cell": [[10.363, 0.0, 0.0], [-0.074, 10.699, 0.0], [0.0, 0.0, 30.0]], "added": ["Cl 10.05 2.40 13.75", "Cl 8.85 6.92 12.42"], "others": ["Al 9.26 2.54 11.81", "O 8.60 4.13 11.38", "O 8.49 1.12 11.23", "Al 7.55 5.54 11.11", "O 0.93 8.07 10.94", "O 6.00 4.62 10.90", "O 3.38 9.90 10.88", "O 3.41 6.71 10.86", "O 6.42 7.03 10.83", "O 3.04 3.91 10.83", "Al 2.61 8.36 10.63", "O 6.27 9.84 10.60", "O 0.55 5.33 10.55", "Al 10.13 6.88 10.51", "O 5.08 1.80 10.47", "O 0.08 2.73 10.43", "Al 5.01 6.04 10.36", "Al 2.28 5.33 10.36", "Al 4.85 0.04 10.33", "Al 7.78 10.69 10.20", "Al 6.90 8.34 9.84", "Al 9.63 4.24 9.83", "Al 3.58 2.66 9.82", "O 8.57 9.07 9.82", "Al 6.04 3.24 9.77", "O 8.61 5.99 9.61", "O 0.84 10.37 9.52", "Al 0.67 1.41 9.51", "O 2.42 1.54 9.18", "O 7.68 3.16 9.15", "Al 10.15 9.12 8.96", "O 2.61 8.55 8.81", "O 4.63 3.49 8.68", "Al 2.59 10.40 8.67", "O 5.19 5.98 8.65", "O 0.10 7.34 8.60", "O 2.43 5.62 8.58", "O 4.45 10.56 8.54", "O 7.28 0.45 8.52", "O 9.83 1.41 8.19", "O 6.34 8.41 8.14"]}, "beyond_DFT": {"method": "The RPA is exact exchange and the random-phase approximation's correlation on PBEsol's orbitals, in our DFT code, as single points without spin on the r²SCAN+rVV10 structures, and rSE adds renormalised single excitations. The slabs have one shifted k-point, or 2×2 where that needed a large correction, and 10 Å or more of vacuum, and the response a cutoff of 200 eV, with our DFT code's own corrections for the mesh and that cutoff. A 2×2 mesh moved three such energies by at most 2%, and six with large corrections by 1 to 22% (about 0.02 eV at most). 400 eV moved three on Si(100) by about 1%. These values haven't been checked against measurements.", "k_mesh": "1×1", "reaction": "O(surface) + 2 HCl(g) → 2 Cl(surface) + H₂O(g)", "mean_from_the_starting_surface_eV": {"RPA": -1.97, "RPA+rSE": -2.04}}, "run_times": ["r²SCAN+rVV10 relaxation of the starting surface in our DFT code, with other functionals' single points (99 atoms): 1,185 s on 16 vCPUs (Intel Xeon).", "r²SCAN+rVV10 relaxations of a gas in our DFT code, with other functionals' single points, 4 runs (2 to 3 atoms): 93 to 800 s each on 8 vCPUs (AMD EPYC).", "relaxations with the treatment undone, on the learned potential PET-MAD-S (1.6): 139 s on 16 vCPUs (AMD EPYC).", "HSE06 single points in our DFT code, from r²SCAN+rVV10's states, 2 runs (99 to 100 atoms): 407 to 497 s each on 32 vCPUs (AMD EPYC 9755, Intel Xeon).", "basin hopping on the learned potentials PET-MAD-XS and PET-MAD-S (1.6), 2 runs (100 atoms): 1,036 to 1,371 s each on 16 vCPUs (AMD EPYC, Intel Xeon).", "r²SCAN+rVV10 relaxations of a coverage's candidates in our DFT code, with other functionals' single points (100 atoms): 614 s on 16 vCPUs (AMD EPYC).", "relaxations with a learned potential, and not DFT, 2 runs (100 atoms): 1 s each on one shared H100.", "a look for atoms to remove, on the learned potential PET-MAD-S (1.6): 2 s on 16 vCPUs (Intel Xeon).", "the RPA on PBEsol's orbitals, in our DFT code, 4 runs (2 to 100 atoms): 12 to 40 s each on one H100."]}